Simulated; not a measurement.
{"step": "ScCp2Cl* + H* → ScCpCl* + CpH*", "abbreviations": {"CpH": "cyclopentadiene, C5H6", "Cp": "cyclopentadienyl, C5H5"}, "face": "ScSi(010)", "about": "Part of a network of reactions for the thermal atomic layer deposition of ScSi on itself. The slab was cut from the crystal at rev-vdW-DF2's lattice (a = 3.975, b = 9.870, c = 3.658 Å), and is 7.6 Å thick, with its lowest 50% of atoms held and Sc and Si outermost. In rev-vdW-DF2 it had the lowest surface energy of 26 endings of 9 low-index faces that aren't polar, each in its smallest cell, at chemical potentials midway between those of the film's equilibria with its two neighbouring solids. In rev-vdW-DF2's tests of this slab with Cl, CO and an adatom, a finer k-mesh than the energies' moved an energy of adsorption by up to 0.01 eV (0.6%), a wider cell (where the site was the same) by 0.007 eV (0.3%), and more held layers by 0.02 eV (1.1%), where the percentages are of those energies' mean size. Its low work function can bring the program's warning of density in the vacuum, but 7.5 Å more vacuum moved the energies of HN(CH₃)₂, CH₃ and Br by at most 0.001 eV (0.1% of their binding).", "method": "Plane-wave PAW DFT in our DFT code. rev-vdW-DF2 made the structures and vibrations, from starts that learned potentials proposed, and r²SCAN+rVV10, optB88-vdW and RPBE are single points on those structures. optB88-vdW is close kin to rev-vdW-DF2, so their agreement shows little, and RPBE has no dispersion, so it binds large fragments too weakly. A star marks what is adsorbed. Each fragment is alone in its cell on a clean face, where a film that grows is crowded and rough. Energies are electronic, with no zero-point energy unless they say so. The slab is Sc44Si44, with its lowest 44 atoms held, in a cell of 1.60 nm² by 27.5 Å, with a dipole correction. Its k-mesh is 2×2 shifted for structures and 2×2 shifted for energies, which are extrapolated from a Gaussian smearing of 0.2 eV. Each energy had a search for lower electronic states. rev-vdW-DF2's also tested for a magnet, and the other methods have spin only where it found one. Wavenumbers are with the slab held still, so by the reduced mass the stretch of a bond to one of its atoms is too low, by up to about half where that atom is much the lighter. Reactants and products are each at their lowest found, and apart, from runs that aren't among those timed here. For a metal complex that any cycle doses, a whole silane, H2, O2, O3 and N2O, that is only among the forms in which it lands from the gas. Atoms count as bonded within 1.22 times the sum of their covalent radii plus 0.1 Å, and hollows of different stacking aren't told apart.", "search": "The learned potential PET-MAD began 64 scans, and refined the lowest. Another learned potential climbed from 32 copies of the lowest tops. DFT tried 2 of the lowest paths, and a lower one may exist. Moves between sites and conformers are taken to be faster than the step. One calculator jumped between all these structures, which is the likely cause of any warning on its trajectory's energy.", "known_errors": ["Against 15 barriers of small molecules on Ru, Rh, Ir and NiAl, derived from measurements (three are those of functionals that match molecular beams, one of them RPBE), the mean absolute error was 0.41 eV (46% of the mean size) in rev-vdW-DF2, 0.50 (55%) in r²SCAN+rVV10, 0.35 (39%) in optB88-vdW and 0.16 (18%) in RPBE. On average rev-vdW-DF2 put the 7 from the gas 0.56 eV (77%) too low, the 5 splittings on the surface 0.29 eV (31%) too low and the 3 recombinations 0.28 eV (22%) too high. In rev-vdW-DF2, 29 differences between them of over 0.2 eV (0.87 on average) were 58% off, and 86% had the right sign. So rev-vdW-DF2 missed our pass mark (0.2 eV and 25%, with differences under 50% off and 85% right in sign). RPBE met it. Trends between faces are barely tested. No measured case had a halogen, a precursor or a large ligand, or was on Mo or a silicide.", "In all 26 whole reactions that were checked against tabulated enthalpies (of metal halides, carbonyls and RuO₄), all four methods put the way from the gaseous precursor to the film too far uphill, by a mean 1.6 to 1.9 eV a molecule (47% to 57% of the mean size). Their spread doesn't show this error, and how it's shared among the steps is unknown.", "A random 162 steps were searched again on PET-MAD alone, about three times as hard and from another seed. In rev-vdW-DF2 its top was over 0.1 eV lower (about 14% of a typical barrier) in 24, and that much higher in 11. Only 10 of the lower ones were converged saddles that lead to the products, and those were at most 0.5 eV lower.", "As a test of the program alone, VASP made r²SCAN+rVV10 single points on the same structures for 1099 steps of smaller fragments without spin. Its barriers differed from our DFT code's by a mean 0.004 eV (0.6% of their mean size), and by at most 0.03."], "outcome": "The top is a saddle that was converged on DFT's forces, with a negative curvature along its mode. DFT relaxations from its two sides gave the structures before and after it. Those could stop at 0.05 eV/Å, so either may be a shelf and no true minimum. It's the highest point of a path of several stages, not all of which DFT followed.", "top_above_the_reactants_eV": {"rev-vdW-DF2": 1.31, "r²SCAN+rVV10": 1.46, "optB88-vdW": 1.36, "RPBE": 1.36, "range": "0.15 eV, 11% of their mean size (0.15 eV without RPBE)"}, "reaction_energy_eV": {"rev-vdW-DF2": 0.96, "r²SCAN+rVV10": 1.01, "optB88-vdW": 0.99, "RPBE": 0.91, "range": "0.10 eV, 10% of their mean size (0.05 eV without RPBE)", "signs": "agree"}, "rates": {"about": "By transition-state theory, at kT/h over the highest in free energy of the top and the two sides, with no tunnelling, diffusion or count of equivalent paths. Where two fragments meet, a constant is per site, and is to be multiplied by both coverages. The adsorbate's atoms vibrate harmonically on a rigid slab, with imaginary modes and those under 50 cm⁻¹ raised to that, which understates the entropy of what is loosely bound.", "°C": [200, 300, 400], "forward": {"rev-vdW-DF2_zero_point_change_to_the_top_eV": -0.04, "rev-vdW-DF2_prefactor_over_the_top_at_300_°C_per_s": "8.8e+12", "log10_rate_constant_per_s": {"rev-vdW-DF2": [-0.7, 1.8, 3.5], "r²SCAN+rVV10": [-2.2, 0.5, 2.4], "optB88-vdW": [-1.2, 1.3, 3.1], "RPBE": [-1.3, 1.3, 3.0], "range": [1.5, 1.3, 1.1], "range_without_RPBE": [1.5, 1.3, 1.1]}}, "backward": {"rev-vdW-DF2_zero_point_change_to_the_top_eV": -0.06, "rev-vdW-DF2_prefactor_over_the_top_at_300_°C_per_s": "2.3e+12", "log10_rate_constant_per_s": {"rev-vdW-DF2": [9.3, 9.9, 10.3], "r²SCAN+rVV10": [8.2, 9.0, 9.5], "optB88-vdW": [9.1, 9.7, 10.1], "RPBE": [8.1, 8.9, 9.4], "range": [1.2, 1.0, 0.9], "range_without_RPBE": [1.1, 0.9, 0.8]}}}, "in_rev-vdW-DF2": {"apart": {"ScCp2Cl*": "Sc to 3 Sc and 1 Si; C to 1 Sc (×3); H to 1 Sc (×2); Cl to 1 Sc", "H*": "H to 2 Sc", "ScCpCl*": "Sc to 4 Sc and 1 Si; C to 1 Sc (×2); H to 1 Sc; Cl to 1 Sc", "CpH*": "C to 1 Sc (×3); C to 2 Sc"}, "along_the_path": {"before": {"eV_against_the_top_on_the_structures_mesh": -0.55, "parting_Sc1–C12_Å": 2.55, "forming_C20–H23_Å": 2.35, "bonded": "Sc to 3 Sc and 1 Si; C to 1 Sc (×6); H to 1 Sc; Cl to 1 Sc; H to 2 Sc"}, "top": {"eV_against_the_top_on_the_structures_mesh": 0.0, "parting_Sc1–C12_Å": 2.48, "forming_C20–H23_Å": 1.44, "bonded": "Sc to 3 Sc and 1 Si; C to 1 Sc (×6); H to 1 Sc; Cl to 1 Sc; H to 2 Sc"}, "after": {"eV_against_the_top_on_the_structures_mesh": -0.14, "parting_Sc1–C12_Å": 2.34, "forming_C20–H23_Å": 1.16, "bonded": "Sc to 4 Sc and 1 Si; C to 1 Sc (×6); H to 1 Sc (×2); Cl to 1 Sc"}}, "at_the_top": {"bonds_to_the_slab_Å": {"Sc1–Si(s)": [2.7], "Sc1–Sc(s)": [3.31, 3.36, 3.48], "C8–Sc(s)": [2.65], "H9–Sc(s)": [2.21], "C12–Sc(s)": [2.41], "C14–Sc(s)": [2.58], "C16–Sc(s)": [2.67], "C18–Sc(s)": [2.57], "C20–Sc(s)": [2.4], "Cl22–Sc(s)": [2.48], "H23–Sc(s)": [2.02, 2.26]}, "own_bonds_Å": {"Sc1–C2": 2.51, "Sc1–C4": 2.51, "C2–C4": 1.42, "Sc1–C6": 2.5, "C4–C6": 1.41, "Sc1–C8": 2.48, "C6–C8": 1.44, "Sc1–C10": 2.52, "C2–C10": 1.41, "C8–C10": 1.42, "Sc1–C12": 2.48, "Sc1–C14": 2.56, "C12–C14": 1.45, "C14–C16": 1.41, "C16–C18": 1.4, "C12–C20": 1.47, "C18–C20": 1.47, "Sc1–Cl22": 2.56}, "bader_charge_e": -1.13, "bader_charges_e": {"Sc1": 1.5, "C2": -0.14, "C4": -0.15, "C6": -0.18, "C8": -0.29, "C10": -0.11, "C12": -0.34, "C14": -0.29, "C16": -0.08, "C18": -0.16, "C20": -0.07, "Cl22": -0.76}, "work_function_eV": {"clean": 2.94, "with_it": 3.09}, "d_band_centre_of_the_bonded_atoms_when_clean_eV": 1.38, "largest_move_of_a_slab_atom_Å": 0.58, "wavenumbers_cm-1": "815i 43 62 63 77 110 114 124 138 155 177 203 206 228 235 267 286 291 306 521 543 557 596 598 641 685 749 772 782 806 813 820 830 837 844 877 945 946 961 976 1016 1034 1040 1052 1066 1083 1106 1111 1223 1225 1264 1331 1340 1361 1371 1401 1409 1415 1423 2846 3001 3011 3058 3101 3101 3119 3130 3131 3145", "structure_Å": "Sc1 0.00 0.00 2.30; C2 -1.17 0.21 4.52; H3 -0.66 0.74 5.32; C4 -1.08 -1.18 4.24; H5 -0.51 -1.90 4.82; C6 -1.86 -1.46 3.09; H7 -2.06 -2.44 2.66; C8 -2.45 -0.22 2.65; H9 -3.36 -0.16 2.04; C10 -2.04 0.79 3.56; H11 -2.30 1.84 3.50; C12 2.39 -0.34 2.86; H13 1.97 0.51 3.41; C14 1.85 -1.69 2.81; H15 0.85 -2.01 3.11; C16 2.92 -2.58 2.65; H17 2.82 -3.66 2.58; C18 4.13 -1.87 2.59; H19 5.13 -2.30 2.56; C20 3.85 -0.44 2.71; H21 4.50 0.21 3.30; Cl22 0.47 2.50 2.56; H23 4.30 0.17 1.48; Si(s) 0.18 -0.31 -0.38; Sc(s) 2.87 -0.91 0.57; Sc(s) -2.48 0.21 0.04; Sc(s) 0.44 2.41 0.08; Sc(s) 5.68 1.24 0.04"}}, "notes": ["Whatever has over nine atoms other than H is in a wider cell than the rest. Each energy is taken against its own cell's clean slab."], "run_times": ["a search for a fragment's poses with the learned potential PET-MAD (110 atoms): 1,942 s on 16 vCPUs (Intel Xeon).", "a search for a step's saddles with the learned potential PET-MAD (111 atoms): 4,873 s on 16 vCPUs (Intel Xeon).", "rev-vdW-DF2 search for a saddle and its ends in our DFT code, with the learned potential PET-MAD choosing the steps (111 atoms): 1,171 s on 16 vCPUs (AMD EPYC).", "rev-vdW-DF2 relaxation of a slab in our DFT code (88 atoms): 95 s on 16 vCPUs (Intel Xeon).", "rev-vdW-DF2 single point on a slab in our DFT code, with a search for lower electronic states, 3 runs (88 to 111 atoms): 34 to 303 s each on 16 vCPUs (AMD EPYC).", "r²SCAN+rVV10 single point on a slab in our DFT code, with a search for lower electronic states, 2 runs (88 to 111 atoms): 173 to 210 s each on 16 vCPUs (AMD EPYC, Intel Xeon).", "optB88-vdW single point on a slab in our DFT code, with a search for lower electronic states, 2 runs (88 to 111 atoms): 49 to 62 s each on 16 vCPUs (AMD EPYC).", "RPBE single point on a slab in our DFT code, with a search for lower electronic states, 2 runs (88 to 111 atoms): 48 to 51 s each on 16 vCPUs (Intel Xeon).", "searches for saddles and their ends with a learned potential, and not DFT (111 atoms): 22 s on one shared H100.", "rev-vdW-DF2 force constants of an adsorbate by finite differences in our DFT code, 4 runs (111 atoms): 855 to 1,742 s each on 16 vCPUs (AMD EPYC, Intel Xeon)."]}